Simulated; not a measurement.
{"series": "on α-cristobalite SiO₂(101) with 4.9 single silanols per nm²: first HfL₄ binds at O–H and loses L as HL; and in this step tBuOH replaces the grafted group's L with OtBu, releasing HL", "what_changes": "the ligand L", "about": "These values are gathered from the members' own records, and the series may have further members that aren't given here. A pair of members is compared in the methods that have both. The methods disagree on it if two put it in opposite orders, each by more than any stated margin, and it's otherwise too close to tell if one is within that margin. Signs are counted likewise. A percentage is null where the mean size is within the margin. Agreement between methods doesn't show that they're right.", "quantities": [{"quantity": "the barrier from the lowest earlier minimum on the surface to the saddle, in eV"}, {"quantity": "the largest rise on the whole way from the reactants to the products, any desorption included, in eV", "methods_and_checks": ["Plane-wave PAW DFT on slabs in the DFT code, with no zero-point terms. A learned potential proposed the structures, r²SCAN+rVV10 converged them, and any other method is a single point on those. This sort of step missed our check against measurements. Against 4 measured apparent activation energies, of silanes with silica's OH and of water with Al–CH₃, with zero-point terms added, r²SCAN+rVV10 was off by 0.27 eV on average (31% of their mean size), and too low in 2. On the same structures the error was 0.26 eV (30%) in HSE06-D3(BJ), 0.28 eV (33%) in rev-vdW-DF2, 0.48 eV (56%) in RPBE. Of 5 differences over 0.3 eV between those cases, r²SCAN+rVV10 had the right sign in 3, and was off by 0.45 eV (55%) on average. One reference was measured in supercritical CO₂, and one is our slope through two measured rates. No barrier of a metal precursor, or on a nitride, was checked. As a rough test of energies, one molecule's ligand exchanges in r²SCAN+rVV10 released this share of a whole cycle's measured heat, which includes the film's condensation: 72% for Al₂O₃. RPBE has no dispersion term, so can put a state that dispersion binds, as it does a large adsorbed molecule, far too high. The methods' agreement is therefore also counted without it."], "members": [{"member": "Cl", "r²SCAN+rVV10": 1.22, "HSE06-D3(BJ)": 1.22, "rev-vdW-DF2": 1.09, "RPBE": 0.57, "ωB97M-V": 1.26}, {"member": "NEtMe", "note": "Its own record lists a doubt.", "r²SCAN+rVV10": 0.83, "HSE06-D3(BJ)": 0.76, "rev-vdW-DF2": 0.72, "RPBE": 0.72, "ωB97M-V": 0.85}], "agreement": {"margin": 0.03, "all methods but RPBE": {"on_each_member's_sign": {"agree": 2, "disagree": 0}, "on_each_pair's_order": {"agree": 1, "disagree": 0}}, "all methods": {"on_each_member's_sign": {"agree": 2, "disagree": 0}, "on_each_pair's_order": {"agree": 0, "disagree": 1}}, "HSE06-D3(BJ) against r²SCAN+rVV10": {"on_each_member's_sign": {"agree": 2, "disagree": 0}, "on_each_pair's_order": {"agree": 1, "disagree": 0}, "mean_difference": -0.035, "mean_absolute_difference_as_percent_of_the_mean_size": 3.4, "mean_absolute_difference_in_changes_between_members_as_percent_of_their_mean_size": 17.9}, "rev-vdW-DF2 against r²SCAN+rVV10": {"on_each_member's_sign": {"agree": 2, "disagree": 0}, "on_each_pair's_order": {"agree": 1, "disagree": 0}, "mean_difference": -0.12, "mean_absolute_difference_as_percent_of_the_mean_size": 11.7, "mean_absolute_difference_in_changes_between_members_as_percent_of_their_mean_size": 5.1}, "ωB97M-V against r²SCAN+rVV10": {"on_each_member's_sign": {"agree": 2, "disagree": 0}, "on_each_pair's_order": {"agree": 1, "disagree": 0}, "mean_difference": 0.03, "mean_absolute_difference_as_percent_of_the_mean_size": 2.9, "mean_absolute_difference_in_changes_between_members_as_percent_of_their_mean_size": 5.1}, "RPBE against r²SCAN+rVV10": {"on_each_member's_sign": {"agree": 2, "disagree": 0}, "on_each_pair's_order": {"agree": 0, "disagree": 1}, "mean_difference": -0.38, "mean_absolute_difference_as_percent_of_the_mean_size": 37.1, "mean_absolute_difference_in_changes_between_members_as_percent_of_their_mean_size": 138.5}}}, {"quantity": "the saddle's energy from the gas, in eV"}, {"quantity": "the adsorption energy, in eV", "methods_and_checks": ["Plane-wave PAW DFT on slabs in the DFT code, with no zero-point terms. A learned potential proposed the structures, r²SCAN+rVV10 converged them, and any other method is a single point on those. This sort of step missed our check against measurements. Against 4 measured apparent activation energies, of silanes with silica's OH and of water with Al–CH₃, with zero-point terms added, r²SCAN+rVV10 was off by 0.27 eV on average (31% of their mean size), and too low in 2. On the same structures the error was 0.26 eV (30%) in HSE06-D3(BJ), 0.28 eV (33%) in rev-vdW-DF2, 0.48 eV (56%) in RPBE. Of 5 differences over 0.3 eV between those cases, r²SCAN+rVV10 had the right sign in 3, and was off by 0.45 eV (55%) on average. One reference was measured in supercritical CO₂, and one is our slope through two measured rates. No barrier of a metal precursor, or on a nitride, was checked. As a rough test of energies, one molecule's ligand exchanges in r²SCAN+rVV10 released this share of a whole cycle's measured heat, which includes the film's condensation: 72% for Al₂O₃. RPBE has no dispersion term, so can put a state that dispersion binds, as it does a large adsorbed molecule, far too high. The methods' agreement is therefore also counted without it."], "members": [{"member": "Cl", "r²SCAN+rVV10": -1.16, "HSE06-D3(BJ)": -1.12, "rev-vdW-DF2": -1.04, "RPBE": -0.05, "ωB97M-V": -1.23}, {"member": "NEtMe", "note": "Its own record lists a doubt.", "r²SCAN+rVV10": -0.93, "HSE06-D3(BJ)": -0.95, "rev-vdW-DF2": -0.89, "RPBE": -0.06, "ωB97M-V": -0.91}], "agreement": {"margin": 0.03, "all methods but RPBE": {"on_each_member's_sign": {"agree": 2, "disagree": 0}, "on_each_pair's_order": {"agree": 1, "disagree": 0}}, "all methods": {"on_each_member's_sign": {"agree": 2, "disagree": 0}, "on_each_pair's_order": {"agree": 0, "disagree": 0, "too_close_to_tell": 1}}, "HSE06-D3(BJ) against r²SCAN+rVV10": {"on_each_member's_sign": {"agree": 2, "disagree": 0}, "on_each_pair's_order": {"agree": 1, "disagree": 0}, "mean_difference": 0.01, "mean_absolute_difference_as_percent_of_the_mean_size": 2.9, "mean_absolute_difference_in_changes_between_members_as_percent_of_their_mean_size": 26.1}, "rev-vdW-DF2 against r²SCAN+rVV10": {"on_each_member's_sign": {"agree": 2, "disagree": 0}, "on_each_pair's_order": {"agree": 1, "disagree": 0}, "mean_difference": 0.08, "mean_absolute_difference_as_percent_of_the_mean_size": 7.7, "mean_absolute_difference_in_changes_between_members_as_percent_of_their_mean_size": 34.8}, "ωB97M-V against r²SCAN+rVV10": {"on_each_member's_sign": {"agree": 2, "disagree": 0}, "on_each_pair's_order": {"agree": 1, "disagree": 0}, "mean_difference": -0.025, "mean_absolute_difference_as_percent_of_the_mean_size": 4.3, "mean_absolute_difference_in_changes_between_members_as_percent_of_their_mean_size": 39.1}, "RPBE against r²SCAN+rVV10": {"on_each_member's_sign": {"agree": 2, "disagree": 0}, "on_each_pair's_order": {"agree": 0, "disagree": 0, "too_close_to_tell": 1}, "mean_difference": 0.99, "mean_absolute_difference_as_percent_of_the_mean_size": 94.7, "mean_absolute_difference_in_changes_between_members_as_percent_of_their_mean_size": 104.3}}}, {"quantity": "the reaction energy, in eV", "methods_and_checks": ["Plane-wave PAW DFT on slabs in the DFT code, with no zero-point terms. A learned potential proposed the structures, r²SCAN+rVV10 converged them, and any other method is a single point on those. This sort of step missed our check against measurements. Against 4 measured apparent activation energies, of silanes with silica's OH and of water with Al–CH₃, with zero-point terms added, r²SCAN+rVV10 was off by 0.27 eV on average (31% of their mean size), and too low in 2. On the same structures the error was 0.26 eV (30%) in HSE06-D3(BJ), 0.28 eV (33%) in rev-vdW-DF2, 0.48 eV (56%) in RPBE. Of 5 differences over 0.3 eV between those cases, r²SCAN+rVV10 had the right sign in 3, and was off by 0.45 eV (55%) on average. One reference was measured in supercritical CO₂, and one is our slope through two measured rates. No barrier of a metal precursor, or on a nitride, was checked. As a rough test of energies, one molecule's ligand exchanges in r²SCAN+rVV10 released this share of a whole cycle's measured heat, which includes the film's condensation: 72% for Al₂O₃. RPBE has no dispersion term, so can put a state that dispersion binds, as it does a large adsorbed molecule, far too high. The methods' agreement is therefore also counted without it."], "members": [{"member": "Cl", "r²SCAN+rVV10": -0.15, "HSE06-D3(BJ)": -0.11, "rev-vdW-DF2": -0.15, "RPBE": 0.3, "ωB97M-V": -0.17}, {"member": "NEtMe", "note": "Its own record lists a doubt.", "r²SCAN+rVV10": -0.82, "HSE06-D3(BJ)": -0.83, "rev-vdW-DF2": -0.79, "RPBE": -0.82, "ωB97M-V": -0.86}], "agreement": {"margin": 0.03, "all methods but RPBE": {"on_each_member's_sign": {"agree": 2, "disagree": 0}, "on_each_pair's_order": {"agree": 1, "disagree": 0}}, "all methods": {"on_each_member's_sign": {"agree": 1, "disagree": 1}, "on_each_pair's_order": {"agree": 1, "disagree": 0}}, "HSE06-D3(BJ) against r²SCAN+rVV10": {"on_each_member's_sign": {"agree": 2, "disagree": 0}, "on_each_pair's_order": {"agree": 1, "disagree": 0}, "mean_difference": 0.015, "mean_absolute_difference_as_percent_of_the_mean_size": 5.2, "mean_absolute_difference_in_changes_between_members_as_percent_of_their_mean_size": 7.5}, "rev-vdW-DF2 against r²SCAN+rVV10": {"on_each_member's_sign": {"agree": 2, "disagree": 0}, "on_each_pair's_order": {"agree": 1, "disagree": 0}, "mean_difference": 0.015, "mean_absolute_difference_as_percent_of_the_mean_size": 3.1, "mean_absolute_difference_in_changes_between_members_as_percent_of_their_mean_size": 4.5}, "ωB97M-V against r²SCAN+rVV10": {"on_each_member's_sign": {"agree": 2, "disagree": 0}, "on_each_pair's_order": {"agree": 1, "disagree": 0}, "mean_difference": -0.03, "mean_absolute_difference_as_percent_of_the_mean_size": 6.2, "mean_absolute_difference_in_changes_between_members_as_percent_of_their_mean_size": 3.0}, "RPBE against r²SCAN+rVV10": {"on_each_member's_sign": {"agree": 1, "disagree": 1}, "on_each_pair's_order": {"agree": 1, "disagree": 0}, "mean_difference": 0.225, "mean_absolute_difference_as_percent_of_the_mean_size": 46.4, "mean_absolute_difference_in_changes_between_members_as_percent_of_their_mean_size": 67.2}}}]}